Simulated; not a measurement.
{"formula": "Zr2Ni6Zn", "space_group": "P-3m1", "property": "orbital make-up of the electronic states", "method": {"name": "r²SCAN, with Löwdin's projections of the states", "program": "our DFT code", "known_error": "In our tests on 61 crystals, our DFT code and VASP agreed within 0.05 eV on a centre and 1 point on a share nine times in ten, but another choice of orbitals often changes a share by 10 to 60% of itself, and typically moves a centre by 0.1 eV, or by 0.3 for an early metal's d and 0.7 for a metal's p."}, "notes": ["Our DFT code projects the states on free atoms' orbitals, made orthogonal by Löwdin's method, and our own script averages over energy, so counts and shares are approximate.", "A shell's centre is the mean energy of the middle 80% of its filled states, over all its element's atoms, and its marks are the means around their 10% and 90% points. Its count includes its share of the bonds, so a formally empty shell has one too.", "In our tests against measurement (in arXiv:1505.05245 and arXiv:2007.11150), r²SCAN put the d states of Zn and Cd 1.6 to 3.2 eV too high.", "Energies are from the Fermi level, and states are counted down to −12 eV, or −17 for Zr 4d and Zn 3d. A shell may have gaps between its marks, so its centre is a mean and needn't be a level. Weight in a distant band can pull a mark far out, and the centre too.", "Densities of states are of both spins, and are converged to about 5%, except beside narrow peaks and in dips. Those at the Fermi level are averaged over about 0.1 eV, so beside a steep edge they take in its tail.", "The rest of the states lies in shells that aren't named, such as most elements' outer s, or in no orbital, as between the atoms. Most metals' empty p shells aren't projected on, so their neighbours' counts and shares take in part of that weight."], "structure": {"cell": {"a": 5.044, "c": 5.406}, "sites": [["Zr", "2d", "1/3", "2/3", 0.1631], ["Ni", "6i", 0.1757, 0.8243, 0.6698], ["Zn", "1a", 0, 0, 0]], "relaxed_in": "r²SCAN", "starting_structure": "a calculated one from the Alexandria database"}, "values": {"filled_shells": {"Zr 4d": {"electrons_per_atom": 3.2, "centre_eV": -2.68, "lower_mark_eV": -5.1, "upper_mark_eV": -0.6}, "Ni 3d": {"electrons_per_atom": 8.9, "centre_eV": -2.05, "lower_mark_eV": -3.6, "upper_mark_eV": -0.7}, "Zn 3d": {"electrons_per_atom": 9.9, "centre_eV": -7.4, "lower_mark_eV": -7.5, "upper_mark_eV": -6.9}}, "states_at_the_fermi_level_per_eV_per_atom": 0.57, "mean_states_per_eV_per_atom_in_ranges_from_the_fermi_level": {"−1.5 to 0 eV": 1.61, "−0.3 to 0 eV": 0.59, "0 to 0.3 eV": 0.55, "0 to 1.5 eV": 0.69}, "shares_at_the_fermi_level_percent": {"Ni 3d": 51, "Zr 4d": 26, "the rest": 22}, "states_at_the_fermi_level_per_eV_per_atom_of_its_element": {"Zr 4d": 0.68, "Ni 3d": 0.43, "Zn 3d": 0.023}}, "ground_state": {"method": "r²SCAN", "program": "our DFT code", "energy_above_hull_meV_per_atom": 92, "magnetic_order": "none"}, "notes_on_the_results": {"notes": ["Within 1.5 eV of the Fermi level the density of states, per eV and atom and averaged over about 0.1 eV, is highest (2.66) at −1.45 eV. Within 1.5 eV of the Fermi level it is lowest (0.51) at +0.25 eV."]}, "run_times": {"this_property": ["Our DFT code, r²SCAN single point with density of states (9 atoms, 448 k-points, 2,700-point k-mesh for the density of states): 29 s on 16 vCPUs (Intel Xeon)."]}}